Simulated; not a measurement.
{"fragment": "PO", "formula": "PO", "face": "TaSi₂(10-12)", "about": "Part of a survey of atoms and small clusters of C, B, Si and P, some with N or O, which a precursor or co-reactant might leave in the thermal atomic layer deposition of TaSi2 on itself. The slab was cut from the crystal at rev-vdW-DF2's lattice (a = 4.800, c = 6.586 Å), and is 7.6 Å thick, with its lowest 52% of atoms held and Si outermost. In rev-vdW-DF2 it had the lowest surface energy of 24 endings of 6 low-index faces that aren't polar, each in its smallest cell, at chemical potentials midway between those of the film's equilibria with its two neighbouring solids. In rev-vdW-DF2's tests of this slab with Cl, CO and an adatom, a finer k-mesh than the energies' moved an energy of adsorption by up to 0.009 eV (0.6%), a wider cell (where the site was the same) by 0.01 eV (0.7%), and more held layers by 0.06 eV (3.8%), where the percentages are of those energies' mean size.", "method": "Plane-wave PAW DFT. rev-vdW-DF2 made the structures and vibrations, from starts that learned potentials proposed, and r²SCAN+rVV10, optB88-vdW and RPBE are single points on those structures. optB88-vdW is close kin to rev-vdW-DF2, so their agreement shows little, and RPBE has no dispersion, so it binds large fragments too weakly. A star marks what is adsorbed. Each fragment is alone in its cell on a clean face, where a film that grows is crowded and rough. Energies are electronic, with no zero-point energy unless they say so. The slab is Ta27Si60, with its lowest 45 atoms held, in a cell of 1.53 nm² by 22.5 Å, with a dipole correction. Its k-mesh is 2×2 shifted for structures and 3×3 shifted for energies, which are extrapolated from a Gaussian smearing of 0.2 eV. Each energy had a search for lower electronic states. rev-vdW-DF2's also tested for a magnet, and the other methods have spin only where it found one. Free molecules and solids were relaxed in rev-vdW-DF2 too, in cells and meshes of their own, and each method has one cutoff for them and the slab. Atoms count as bonded within 1.22 times the sum of their covalent radii plus 0.1 Å, and hollows of different stacking aren't told apart. Wavenumbers are with the slab held still, so by the reduced mass the stretch of a bond to one of its atoms is too low, by up to about half where that atom is much the lighter.", "search": "The learned potential PET-MAD relaxed 40 starts, which were made by docking it at random sites. It then tried 16 changes to the lowest. Another learned potential relaxed 48 more starts. DFT relaxed 5 of the proposed structures.", "known_errors": ["Against 9 binding energies of H, O and small molecules on Ru, Rh and Ir, derived from measurements, the mean absolute error was 0.33 eV (29% of the mean size) in rev-vdW-DF2, 0.49 (43%) in r²SCAN+rVV10, 0.33 (29%) in optB88-vdW and 0.29 (25%) in RPBE. In rev-vdW-DF2, all of them were too strong. RPBE's error is mostly that of NH₃ and two alkanes, which it binds too weakly or not at all. In rev-vdW-DF2, 7 differences between them of over 0.2 eV (0.61 on average) were 25% off, and 100% had the right sign. So rev-vdW-DF2 missed our pass mark (0.2 eV and 25%, with differences under 50% off and 85% right in sign). Trends between faces are barely tested. No measured case had a halogen, a precursor or a large ligand, or was on Mo or a compound.", "No measured case had B, Si, P, a bare cluster or a C–C scission, and the error in an energy of formation grows with each atom.", "A random 75 early fragments were searched again, about three times as hard and from another seed. In rev-vdW-DF2 that found a state over 0.1 eV lower (3% of a mean formation energy) in 6 of them, by at most 0.8 eV. The larger ones among them had had about 50 to 65 starts on PET-MAD, where later ones have 112."], "first_starts_that_became_something_else_on_PET-MAD": {"O* + P*": 3}, "formation_energy_eV": {"reaction": "H2O(g) + PH3(g) → PO* + 2.5 H2(g)", "rev-vdW-DF2": -1.29, "r²SCAN+rVV10": -1.17, "optB88-vdW": -1.33, "RPBE": -0.5, "range": "0.83 eV, 77% of their mean size (0.16 eV without RPBE)", "signs": "agree"}, "in_rev-vdW-DF2": {"bonded": "O to 1 Si and 1 Ta; P to 1 Si and 2 Ta", "bonds_to_the_slab_Å": {"O1–Si(s)": [1.75], "O1–Ta(s)": [2.22], "P2–Si(s)": [2.26], "P2–Ta(s)": [2.63, 3.19]}, "own_bonds_Å": {"O1–P2": 1.82}, "bader_charge_e": -1.53, "bader_charges_e": {"O1": -1.45, "P2": -0.08}, "work_function_eV": {"clean": 4.94, "with_it": 4.95}, "d_band_centre_of_the_bonded_atoms_when_clean_eV": 0.62, "largest_move_of_a_slab_atom_Å": 0.17, "wavenumbers_cm-1": "186 206 303 344 391 491", "poses_and_their_eV_above_it_on_the_structures_mesh": [["O to 1 Si and 1 Ta; P to 1 Si and 2 Ta", 0.0], ["O to 2 Ta; P to 2 Si and 1 Ta", 0.11], ["O to 1 Si and 1 Ta; P to 1 Si and 2 Ta", 0.15], ["O to 1 Si; P to 2 Si and 1 Ta", 0.31]], "structure_Å": "O1 0.00 0.00 0.92; P2 -0.55 1.73 1.10; Ta(s) 1.48 0.09 -0.74; Si(s) -0.93 -1.12 -0.05; Ta(s) 0.13 2.90 -1.16; Si(s) -2.30 1.83 -0.33"}, "doubts": ["Some of these results are doubtful; see the notes after them."], "notes_on_the_results": {"doubts": ["In DFT 1 of its 5 starts didn't stay whole, and the lowest of those became O* + P*, so this minimum may be a high and short-lived one, whose energy is no guide to how strongly the face binds it."]}, "run_times": ["a search for a fragment's poses with the learned potential PET-MAD (89 atoms): 168 s on 16 vCPUs (Intel Xeon).", "relaxations with a learned potential, and not DFT (89 atoms): 4 s on one shared H100.", "rev-vdW-DF2 relaxation of a slab, 6 runs (87 to 89 atoms): 36 to 288 s each on 16 vCPUs (AMD EPYC, Intel Xeon).", "rev-vdW-DF2 single point on a slab, with a search for lower electronic states, 3 runs (87 to 89 atoms): 24 to 755 s each on 16 vCPUs (AMD EPYC, Intel Xeon).", "r²SCAN+rVV10 single point on a slab, with a search for lower electronic states, 2 runs (87 to 89 atoms): 109 to 563 s each on 16 vCPUs (AMD EPYC, Intel Xeon).", "optB88-vdW single point on a slab, with a search for lower electronic states, 2 runs (87 to 89 atoms): 45 to 73 s each on 16 vCPUs (AMD EPYC, Intel Xeon).", "RPBE single point on a slab, with a search for lower electronic states, 2 runs (87 to 89 atoms): 39 to 56 s each on 16 vCPUs (AMD EPYC).", "rev-vdW-DF2 force constants of an adsorbate by finite differences in the DFT code (89 atoms): 683 s on 16 vCPUs (Intel Xeon)."]}